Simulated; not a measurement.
{"formula": "Y3IrAl3GeSi", "space_group": "P-6", "property": "Bader charges", "method": {"name": "r²SCAN, with Bader's analysis of the density", "program": "our DFT code", "known_error": "In our tests on over 100 crystals, our DFT code's and VASP's mean charges of an element differed by 0.01 e in the median, and by about 0.3 e at most, in perchlorates, where our DFT code's match a calculation with all the electrons."}, "notes": ["A Bader charge is not an oxidation state: in a salt it's usually smaller, and in an alloy it also counts how the atoms share the space.", "Our own script averages the atoms' charges, and gives any maximum of the density on a bond between two like atoms of a non-metal or metalloid to those atoms.", "Electrons between the atoms, as in an electride, count as an atom's unless the density has a maximum there.", "The values leave out spin–orbit coupling."], "values": {"mean_charges_e": {"Y": 1.61, "Ir": -4.31, "Al": 1.38, "Ge": -2.26, "Si": -2.39}, "mean_basin_volumes_Å3": {"Y": 15.5, "Ir": 37.8, "Al": 10.3, "Ge": 30.3, "Si": 30.4}}, "structure": {"cell": {"a": 6.93, "c": 4.221}, "sites": [["Y", "3j", 0.416, 0.0013, 0], ["Ir", "1a", 0, 0, 0], ["Al", "3k", 0.2307, 0.2267, 0.5], ["Ge", "1d", "1/3", "2/3", 0.5], ["Si", "1f", "2/3", "1/3", 0.5]], "relaxed_in": "r²SCAN", "starting_structure": "a calculated one from the Open Quantum Materials Database"}, "ground_state": {"method": "r²SCAN", "program": "our DFT code", "energy_above_hull_meV_per_atom": 0, "magnetic_order": "none"}, "run_times": {"this_property": ["Our DFT code, r²SCAN single point with Bader charges (9 atoms, 588 k-points): 35 s on 4 vCPUs (AMD EPYC)."]}}